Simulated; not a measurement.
{"formula": "RhPd8Au2", "space_group": "C2/m", "property": "orbital make-up of the electronic states", "method": {"name": "r²SCAN, with Löwdin's projections of the states", "program": "our DFT code", "known_error": "In our tests on 61 crystals, our DFT code and VASP agreed within 0.05 eV on a centre and 1 point on a share nine times in ten, but another choice of orbitals often changes a share by 10 to 60% of itself, and typically moves a centre by 0.1 eV, or by 0.3 for an early metal's d and 0.7 for a metal's p."}, "notes": ["Our DFT code projects the states on free atoms' orbitals, made orthogonal by Löwdin's method, and our own script averages over energy, so counts and shares are approximate.", "A shell's centre is the mean energy of the middle 80% of its filled states, over all its element's atoms, and its marks are the means around their 10% and 90% points. Its count includes its share of the bonds, so a formally empty shell has one too.", "Energies are from the Fermi level, and states are counted down to −12 eV. A shell may have gaps between its marks, so its centre is a mean and needn't be a level. Weight in a distant band can pull a mark far out, and the centre too.", "Densities of states are of both spins, and are converged to about 5%, except beside narrow peaks and in dips. Those at the Fermi level are averaged over about 0.1 eV, so beside a steep edge they take in its tail.", "The rest of the states lies in shells that aren't named, such as most elements' outer s, or in no orbital, as between the atoms. Most metals' empty p shells aren't projected on, so their neighbours' counts and shares take in part of that weight.", "These states are calculated without spin–orbit coupling, which would split Au 5d.", "The remaining notes are on the crystal's structure and ground state.", "The magnetic orders were compared without spin–orbit coupling, which is strong on Rh, and can change which is lowest.", "r²SCAN can give a metal moments that are too large, or that the real one lacks, and can choose the wrong order."], "structure": {"cell": {"a": 14.235, "b": 3.925, "c": 6.264, "beta": 105.34}, "sites": [["Rh", "2a", 0, 0, 0], ["Pd", "4i", 0.0894, 0, 0.4524], ["Pd", "4i", 0.1798, 0, 0.9057], ["Pd", "4i", 0.274, 0, 0.3642], ["Pd", "4i", 0.4553, 0, 0.2732], ["Au", "4i", 0.3636, 0, 0.8201]], "relaxed_in": "r²SCAN", "starting_structure": "a calculated one from the Alexandria database"}, "values": {"filled_shells": {"Rh 4d": {"electrons_per_atom": 8.2, "centre_eV": -2.37, "lower_mark_eV": -5.1, "upper_mark_eV": -0.4}, "Pd 4d": {"electrons_per_atom": 9.3, "centre_eV": -2.45, "lower_mark_eV": -4.7, "upper_mark_eV": -0.5}, "Au 5d": {"electrons_per_atom": 9.7, "centre_eV": -4.25, "lower_mark_eV": -5.5, "upper_mark_eV": -1.4}}, "states_at_the_fermi_level_per_eV_per_atom": 1.03, "mean_states_per_eV_per_atom_in_ranges_from_the_fermi_level": {"−1.5 to 0 eV": 1.71, "−0.3 to 0 eV": 1.35, "0 to 0.3 eV": 0.9, "0 to 1.5 eV": 0.46}, "shares_at_the_fermi_level_percent": {"Pd 4d": 70, "Rh 4d": 16, "Au 5d": 6, "the rest": 8}, "states_at_the_fermi_level_per_eV_per_atom_of_its_element": {"Rh 4d": 1.78, "Pd 4d": 1.0, "Au 5d": 0.33}}, "ground_state": {"method": "r²SCAN", "program": "our DFT code", "energy_above_hull_meV_per_atom": 41, "magnetic_order": "ferromagnetic"}, "notes_on_the_results": {"notes": ["Within 1.5 eV of the Fermi level the density of states, per eV and atom and averaged over about 0.1 eV, is highest (2.06) at −0.50 eV. Within 1.5 eV of the Fermi level it is lowest (0.23) at +0.90 eV."]}, "run_times": {"this_property": ["Our DFT code, r²SCAN single point with density of states (11 atoms, 600 k-points, 3,179-point k-mesh for the density of states, spin-polarised): 2.1 min on 16 vCPUs (AMD EPYC)."]}}